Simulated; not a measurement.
{"formula": "LiAgPd2F8", "space_group": "Cmmm", "property": "Bader charges", "method": {"name": "r²SCAN, with Bader's analysis of the density", "program": "our DFT code", "known_error": "In our tests on over 100 crystals, our DFT code's and VASP's mean charges of an element differed by 0.01 e in the median, and by about 0.3 e at most, in perchlorates, where our DFT code's match a calculation with all the electrons."}, "notes": ["A Bader charge is not an oxidation state: in a salt it's usually smaller, and in an alloy it also counts how the atoms share the space.", "Our own script averages the atoms' charges, and gives any maximum of the density on a bond between two like atoms of a non-metal or metalloid to those atoms.", "The remaining notes are on the crystal's structure and ground state.", "r²SCAN can choose the wrong magnetic order, or give one to a crystal that really has none."], "caution": "The crystal's structure or ground state is in some doubt; see the notes after the results.", "values": {"mean_charges_e": {"Li": 0.93, "Ag": 0.99, "Pd": 1.57, "F": -0.63}, "mean_basin_volumes_Å3": {"Li": 3.4, "Ag": 16.9, "Pd": 13.1, "F": 13.9}}, "structure": {"cell": {"a": 6.685, "b": 7.022, "c": 6.72}, "sites": [["Li", "2a", 0, 0, 0], ["Ag", "2d", 0, 0, 0.5], ["Pd", "4l", 0, 0.5, 0.241], ["F", "4i", 0, 0.3114, 0], ["F", "4j", 0, 0.3264, 0.5], ["F", "8o", 0.2094, 0, 0.2306]], "relaxed_in": "r²SCAN", "starting_structure": "a calculated one from the Alexandria database"}, "ground_state": {"method": "r²SCAN", "program": "our DFT code", "energy_above_hull_meV_per_atom": 46, "magnetic_order": "antiferromagnetic"}, "notes_on_the_results": {"notes": ["The remaining notes are on the crystal's structure and ground state.", "Without a U, the gap in r²SCAN of a compound with moments on an open d shell can be several times too narrow."]}, "run_times": {"this_property": ["Our DFT code, r²SCAN single point with Bader charges (12 atoms, 256 k-points, spin-polarised): 2.0 min on 4 vCPUs (Intel Xeon)."]}}